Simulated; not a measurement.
{"fragment": "HF", "formula": "HF", "face": "RuAl(100)", "about": "Part of a network of reactions for the thermal atomic layer deposition of RuAl on itself. The slab was cut from the crystal at rev-vdW-DF2's lattice (a = 2.993 Å), and is 8.8 Å thick, with its lowest 57% of atoms held and Al outermost. In rev-vdW-DF2 it had the lowest surface energy of 8 endings of 5 low-index faces that aren't polar, each in its smallest cell, at chemical potentials midway between those of the film's equilibria with its two neighbouring solids. In rev-vdW-DF2's tests of this slab with Cl, CO and an adatom, a finer k-mesh than the energies' moved an energy of adsorption by up to 0.02 eV (0.9%), a wider cell (where the site was the same) by 0.02 eV (0.9%), and more held layers by 0.02 eV (1.2%), where the percentages are of those energies' mean size.", "method": "Plane-wave PAW DFT. rev-vdW-DF2 made the structures and vibrations, from starts that learned potentials proposed, and r²SCAN+rVV10, optB88-vdW and RPBE are single points on those structures. optB88-vdW is close kin to rev-vdW-DF2, so their agreement shows little, and RPBE has no dispersion, so it binds large fragments too weakly. A star marks what is adsorbed. Each fragment is alone in its cell on a clean face, where a film that grows is crowded and rough. Energies are electronic, with no zero-point energy unless they say so. The slab is Al48Ru36, with its lowest 48 atoms held, in a cell of 1.07 nm² by 25 Å, with a dipole correction. Its k-mesh is 2×2 shifted for structures and 3×3 for energies, which are extrapolated from a Gaussian smearing of 0.2 eV. Each energy had a search for lower electronic states. rev-vdW-DF2's also tested for a magnet, and the other methods have spin only where it found one. Free molecules and solids were relaxed in rev-vdW-DF2 too, in cells and meshes of their own, and each method has one cutoff for them and the slab. Atoms count as bonded within 1.22 times the sum of their covalent radii plus 0.1 Å, and hollows of different stacking aren't told apart. Wavenumbers are with the slab held still, so by the reduced mass the stretch of a bond to one of its atoms is too low, by up to about half where that atom is much the lighter.", "search": "The learned potential PET-MAD relaxed 32 starts, which were made by docking it at random sites. Another learned potential relaxed 48 more starts. DFT relaxed 4 of the proposed structures.", "known_errors": ["Against 9 binding energies of H, O and small molecules on Ru, Rh and Ir, derived from measurements, the mean absolute error was 0.33 eV (29% of the mean size) in rev-vdW-DF2, 0.49 (43%) in r²SCAN+rVV10, 0.33 (29%) in optB88-vdW and 0.29 (25%) in RPBE. In rev-vdW-DF2, all of them were too strong. RPBE's error is mostly that of NH₃ and two alkanes, which it binds too weakly or not at all. In rev-vdW-DF2, 7 differences between them of over 0.2 eV (0.61 on average) were 25% off, and 100% had the right sign. So rev-vdW-DF2 missed our pass mark (0.2 eV and 25%, with differences under 50% off and 85% right in sign). Trends between faces are barely tested. No measured case had a halogen, a precursor or a large ligand, or was on Mo or a compound.", "A random 75 early fragments were searched again, about three times as hard and from another seed. In rev-vdW-DF2 that found a state over 0.1 eV lower (3% of a mean formation energy) in 6 of them, by at most 0.8 eV. The larger ones among them had had about 50 to 65 starts on PET-MAD, where later ones have 112."], "first_starts_that_became_something_else_on_PET-MAD": {"F* + H*": 31}, "adsorption_energy_eV": {"reaction": "HF(g) → HF*", "rev-vdW-DF2": -0.32, "r²SCAN+rVV10": -0.34, "optB88-vdW": -0.32, "RPBE": -0.16, "range": "0.18 eV, 63% of their mean size (0.02 eV without RPBE)", "signs": "agree"}, "desorption": {"about": "Whole, by detailed balance with an ideal gas, assuming that every collision sticks with no barrier, on 15 sites a nm². It may react sooner. The adsorbate's atoms vibrate harmonically on a rigid slab, with imaginary modes and those under 50 cm⁻¹ raised to that, which understates the entropy of what is loosely bound.", "°C": [200, 300, 400], "rev-vdW-DF2_zero_point_change_on_adsorbing_eV": 0.03, "free_energy_of_adsorption_at_10_Pa_eV": {"rev-vdW-DF2": [0.63, 0.82, 1.01], "r²SCAN+rVV10": [0.6, 0.8, 0.99], "optB88-vdW": [0.62, 0.82, 1.01], "RPBE": [0.79, 0.98, 1.17]}, "log10_rate_constant_per_s": {"rev-vdW-DF2": [10.9, 11.4, 11.8], "r²SCAN+rVV10": [10.7, 11.2, 11.6], "optB88-vdW": [10.9, 11.4, 11.7], "RPBE": [12.6, 12.8, 12.9], "range": [1.9, 1.6, 1.3], "range_without_RPBE": [0.2, 0.2, 0.2]}}, "in_rev-vdW-DF2": {"bonded": "no bond to the slab", "bonds_to_the_slab_Å": "none, and the nearest contact is 2.68 Å", "own_bonds_Å": {"F1–H2": 0.97}, "bader_charge_e": -0.19, "bader_charges_e": {"F1": -0.76, "H2": 0.57}, "work_function_eV": {"clean": 3.36, "with_it": 3.86}, "largest_move_of_a_slab_atom_Å": 0.08, "wavenumbers_cm-1": "28 30 96 557 562 3075", "structure_Å": "F1 0.00 0.00 2.58; H2 0.01 -0.02 1.61"}, "doubts": ["Some of these results are doubtful; see the notes after them."], "notes_on_the_results": {"doubts": ["In DFT 3 of its 4 starts didn't stay whole, and the lowest of those became F* + H*, so this minimum may be a high and short-lived one, whose energy is no guide to how strongly the face binds it."]}, "run_times": ["a search for a fragment's poses with the learned potential PET-MAD (86 atoms): 103 s on 16 vCPUs (Intel Xeon).", "relaxations with a learned potential, and not DFT (86 atoms): 7 s on one shared H100.", "rev-vdW-DF2 relaxation of a slab, 5 runs (84 to 86 atoms): 28 to 93 s each on 16 vCPUs (AMD EPYC).", "rev-vdW-DF2 single point on a slab, with a search for lower electronic states, 3 runs (84 to 86 atoms): 19 to 213 s each on 16 vCPUs (AMD EPYC).", "r²SCAN+rVV10 single point on a slab, with a search for lower electronic states, 2 runs (84 to 86 atoms): 89 to 97 s each on 16 vCPUs (AMD EPYC).", "optB88-vdW single point on a slab, with a search for lower electronic states, 2 runs (84 to 86 atoms): 33 to 42 s each on 16 vCPUs (AMD EPYC).", "RPBE single point on a slab, with a search for lower electronic states, 2 runs (84 to 86 atoms): 21 to 42 s each on 16 vCPUs (AMD EPYC, Intel Xeon).", "rev-vdW-DF2 force constants of an adsorbate by finite differences in the DFT code (86 atoms): 136 s on 16 vCPUs (AMD EPYC)."]}